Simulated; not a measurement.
{"formula": "CrFe3Rh4", "space_group": "P4/mmm", "property": "electric field gradients and quadrupole couplings", "method": {"name": "r²SCAN", "program": "dft", "known_error": "In our tests on 74 crystals, none a known magnet or with a U, 83 quadrupole couplings lay typically 10% from the measured ones, but small ones can be far off, and in four salts with nearly degenerate d orbitals Fe's Mössbauer splittings were mostly 1.6 to 3 times too large."}, "notes": ["The gradients are for atoms at rest. Vzz is the tensor's principal value of largest size. A coupling is the size of eQVzz/h, for the isotope's tabulated quadrupole moment Q (Stone, IAEA, INDC(NDS)-0833, 2021). A site's number counts its element's sites in the structure's order.", "The remaining notes are on the crystal's structure and ground state.", "r²SCAN puts the magnetic metals Cr, Fe and Co too low in energy beside many of their compounds, so one that has been made can seem unstable, most of all where that element is among its competing phases.", "r²SCAN can give a metal moments that are too large, or that the real one lacks, and can choose the wrong order."], "caution": "Some of these results are doubtful; see the notes after them.", "values": {"sites": {"Cr": {"Vzz_1e21_V_per_m2": -1.51, "asymmetry": 0.34, "Vzz_axis": "along c", "isotope": "53Cr", "quadrupole_coupling_size_MHz": 5.48, "highest_NQR_line_MHz": 2.79}, "Fe1": {"Vzz_1e21_V_per_m2": -2.66, "asymmetry": 0.52}, "Fe2": {"Vzz_1e21_V_per_m2": -1.18, "asymmetry": 0.0}, "Fe3": {"Vzz_1e21_V_per_m2": -0.24, "asymmetry": 0.56}, "Rh": {"Vzz_1e21_V_per_m2": -1.31, "asymmetry": 0.11}}}, "structure": {"cell": {"a": 4.231, "c": 6.06}, "sites": [["Cr", "1a", 0, 0, 0], ["Fe", "1b", 0, 0, 0.5], ["Fe", "1c", 0.5, 0.5, 0], ["Fe", "1d", 0.5, 0.5, 0.5], ["Rh", "4i", 0, 0.5, 0.2568]], "relaxed_in": "r²SCAN", "starting_structure": "a calculated one from the Alexandria database"}, "ground_state": {"method": "r²SCAN", "program": "dft", "energy_above_hull_meV_per_atom": 33, "magnetic_order": "ferrimagnetic"}, "notes_on_the_results": {"notes": ["By Löwdin's projections, Cr's d orbitals hold 4.88 electrons, and dxy + dx²−y² − (dxz + dyz)/2 − dz² is −0.10, with z along the axis of Vzz. These counts move charge from anions to cations, so they compare only between sites with like neighbours, and to about 0.03 electron. A positive imbalance makes Vzz more positive, but uneven p orbitals, which aren't counted, often outweigh it.", "At Fe1, Fe2, Fe3 and Rh, a coarser mesh of k-points may change the gradient by up to a quarter, or by 0.04 × 10²¹ V/m² where it is small.", "The gradients are those of the magnetic state, whose order, uneven filling of the orbitals or slight distortion can give a site a gradient or an asymmetry that the structure's symmetry forbids. Where it makes a site's atoms differ, the largest is given. Vzz runs from −1.51 to +0.74 at Cr, from −2.66 to −2.15 at Fe1 and from −1.31 to +0.32 at Rh. An NQR line leaves out the hyperfine field of that order, which would split it.", "The remaining notes are on the crystal's structure and ground state.", "The crystal's relaxation moved far from the starting structure.", "The crystal's relaxation began in space group Pmma with 16 atoms in the primitive cell, and ended within 0.03 Å of the higher symmetry of space group P4/mmm.", "In its magnetic order, a distortion shifts atoms by up to 0.06 Å, which is averaged out in the structure that is given.", "The ground state leaves out spin–orbit coupling, which is strong on Rh, and can change or remove the moments, and with them the order and any gap."]}, "run_times": {"this_property": ["r²SCAN single point with electric field gradients, 2 runs (16 atoms, spin-polarised): 99 s (420 k-points) and 4.0 min (880 k-points) on 16 vCPUs (Intel Xeon).", "r²SCAN single point (16 atoms, 420 k-points, spin-polarised): 97 s on 16 vCPUs (AMD EPYC).", "Together these used 1.9 vCPU-hours."]}}